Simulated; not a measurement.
{"defect": "a dangling bond on Si, backed by three C", "passivant": "Sb in place of the Si", "place": "0.7 Å into the 4H-SiC from interface 1, the Si face, (0001), of 4H-SiC under nitrided SiO₂", "stack": "nitrided SiO₂ on the polar faces of 4H-SiC", "series": ["one dangling bond's passivants (at H183, a dangling bond on Si, backed by three C) in a stack of nitrided SiO₂ on the polar faces of 4H-SiC, by the passivant"], "model": "The clean cell has 283 atoms and is 11.1 × 11.1 Å in the plane. It repeats 15 Å of 4H-SiC and 12 Å of amorphous SiO₂, with no vacuum. In the plane the 4H-SiC has r²SCAN's lattice constant (a = 3.078 Å). The film is one small, fully bonded network of about 2.3 g/cm³, which stands in for the glass. It has five N atoms near interface 1, but its band edges and permittivity are taken as the pure oxide's. Interface 1 has six Si–O and five Si–N bonds to the film, with one C adatom on three Si. Interface 2 has three C–Si and three C–O bonds to the film, with eight threefold N atoms in place of C. The cell is one of 48 networks that were annealed by switching bonds under a model of springs, with three H atoms on chosen sorts of site. The learned potential PET-MAD relaxed the lowest, and r²SCAN chose among eight for a low energy, a clean gap, a small field in the channel and a usual density. The cell was aged until 47 anneals and pushes with PET-MAD proposed nothing that r²SCAN put 0.01 eV lower. r²SCAN then relaxed its atoms and its period. A real interface has many local structures, and this is only one.", "method": "Plane-wave PAW DFT in our DFT code, with waves that fade out about a cutoff of 510 eV and end at 561, the one k-point (¼, ¼, ¼) and 0.01 eV of Gaussian smearing. The meta-GGA r²SCAN and the screened hybrid HSE06 each relaxed all the atoms, at a fixed lattice. The learned potential PET-MAD, which knows no charge, relaxed 12 starts of the bare defect and 17 with the passivant, and proposed their forms. Rough neutral single points, and then the relaxed states' orbitals, suggested which charges could be stable with the Fermi level between about -1.6 and 4.7 eV on HSE06's scale below. No charge past ±4 was tried, nor past ±2 in a cell that differs from the clean one only by an O atom or an added H. r²SCAN relaxed the likeliest forms, and any that were built by rule, with the charge +1, 0 or −1 when bare and +2, +1, 0 or −2 with the passivant. HSE06 relaxed the lowest of them, and further starts. Each charge's lowest state was then solved again with a free spin and a search for lower electronic states. A charge counts only if it stays at the defect, and its periodic images are removed by this study's own solution of Komsa and Pasquarello's model for layered dielectrics. The single points are only of the charges that HSE06 holds. So small a cell can't show a shallow level. A layer's band edges are calculated apart, in the same functional on a k-mesh, and lined up by the potential at its inner atoms. They are the bulk material's, and lack a thin layer's confinement, though a monolayer's are those of the lone sheet. A crystal's have r²SCAN's shift from spin–orbit coupling, which nothing else has, and a glass's lie in the tails of its bands. No energy has vibrations or temperature.", "known_errors": "Against 10 measured activation energies of H₂'s reaction with dangling bonds and of the H's loss, with zero-point terms, HSE06 was 0.35 eV off on average (16% of their size). That missed our marks, but beat predicting no change between like cases. The others' mean misses were: HISS 0.36 eV (17%), r²SCAN 0.39 eV (18%). At the Si and Ge of a channel, its barriers counted from H₂ in the gas were on average 0.33 eV too low (21%), and its energies to free an H atom 0.48 eV too high (18%). Some of the measured barriers count from H₂ dissolved in the oxide, which could move that first error by 0.1 eV (6%) either way. Those are all in Si, SiGe, SiC or SiO₂, and no other material's, passivant's or step's energy was checked. r²SCAN's anharmonic X–H stretches were on average 2.6% from 12 measured ones, some of them on free surfaces. That failed our check, as it did no better between like cases than predicting no change. Against 10 measured levels of dangling bonds at Si and SiC under SiO₂, HSE06 was 0.58 eV off on average (28% of the gap). That failed our check, as it did no better between like cases than predicting no change. On Si its +1/0 levels were on average 0.31 eV too low (28%), and its 0/−1 levels 0.13 eV too high (12%). On SiC those of a C adatom over a second-layer C, which may not be the measured centre, were 2.01 eV too high (62%). On the hollow site, which was tried afterwards, its +1/0 level was 0.43 eV too low (13%), and its 0/−1 level 0.92 eV too high (28%). Against 46 measured levels of main-group defects in bulk crystals, placed in the middle of such stacks' channels, HSE06 gave a value for 43, and was 0.13 eV off on average (7% of the gap). That missed our marks, but beat predicting no change between like cases. Against 24 measured levels of transition metals placed likewise, HSE06 was 0.18 eV off on average (13% of the gap). That passed our check. Against 9 measured levels in insulators, which are less surely assigned, HSE06 gave a value for 7, and was 0.54 eV off on average (8% of the insulator's calculated gap), mostly too low. That missed our marks, but beat predicting no change between like cases. Against 36 measured valence offsets at insulators, HSE06 was 0.73 eV off on average (36% of their size), mostly too low. That missed our marks, but beat predicting no change between like cases. HSE06's isotropic hyperfine couplings were a median of 22% from 9 measured ones. That missed our marks, but beat predicting no change between like cases. A 4×4 k-mesh moved r²SCAN's formation energies of seven defects by up to 0.03 eV (about 1%) in a stack on Si that is 12 Å wide, and a Si vacancy's by 0.18 eV (about 5%) in one of 11 Å. The search for forms had one round unless the method says two, and it can miss a lower one, above all in a glass. After one round, a harder search put some charge over 0.1 eV lower in r²SCAN in 18 of 70 random defects, by 0.55 eV on average (19% of those formation energies) and up to 1.3. After two, a third round did so in 8 of 50 others, by 0.47 eV on average (23% of those formation energies) and up to 1.0. A state with fewer than two unpaired electrons had our DFT code's light search for lower electronic states, and its standard one lowered none of 180 such states. In 139 defects, VASP's r²SCAN levels on the same structures differed by 0.02 eV on average (0.8% of the first layer's HSE06 gap). In 73 cases drawn at random, a wider search from another seed found a passivated form over 0.1 eV lower in r²SCAN for 21, by up to 3.44 eV (74% of its binding energy). In 69 cases, VASP's r²SCAN binding energy on the same structures differed by 0.03 eV on average (0.5%).", "notes": ["With the passivant: At a level outside the gap of 4H-SiC, one of the two charges would in time give its carrier to those bands. It stays at the defect here, since this thin cell's gap is wider or its own atoms hold it."], "conventions": "Edges, levels and orbitals count from each functional's own valence edge of 4H-SiC, where that layer comes nearest to the bare defect. A built-in field makes that edge vary with depth, which moves any energy that changes the charge. A binding energy is what it takes to remove the passivant, and a reaction energy is negative where passivation gives energy off. A solid element has its r²SCAN structure, a dense k-mesh, and no spin unless it's Cr, Mn, Fe, Co or Ni. An energy at an edge or at mid-gap has the Fermi level there in 4H-SiC, and each defect in its lowest held charge. Atoms keep their numbers in the clean stack, added ones follow those, and z runs across the layers. Each near atom is at its periodic image nearest the defect, so a bond may cross the cell's edge. An IAO charge is an atom's charge in our DFT code's intrinsic atomic orbitals.", "band_edges_eV": {"HSE06": {"4H-SiC": {"valence": 0.0, "conduction": 3.13}, "amorphous SiO₂": {"valence": -2.55, "conduction": 4.92}}, "HISS": {"4H-SiC": {"valence": 0.0, "conduction": 3.67}, "amorphous SiO₂": {"valence": -2.93, "conduction": 5.61}}, "TASK": {"4H-SiC": {"valence": 0.0, "conduction": 2.96}, "amorphous SiO₂": {"valence": -2.38, "conduction": 6.11}}, "r²SCAN": {"4H-SiC": {"valence": 0.0, "conduction": 2.6}, "amorphous SiO₂": {"valence": -2.12, "conduction": 4.25}}, "G₀W₀ from HSE06, in the bulk crystal, on HSE06's scale, with no like correction to the defect's levels": {"known_error": "G₀W₀'s edges aren't shown to be better than the hybrids'. It has no vertex terms or vibrations, its gap of Si is 1.41 eV, or 26% over the 1.12 measured at room temperature, and a start from r²SCAN made seven crystals' gaps 6 to 15% narrower.", "4H-SiC": {"valence": -0.68, "conduction": 3.01}}}, "reaction_energy_at_mid-gap_eV": {"exchanging atoms with rhombohedral Sb and Si": {"HSE06": 0.46, "HISS": 0.48, "r²SCAN": 0.48}}, "effect on the gap of 4H-SiC": {"bare, it has a deep level in the gap; with the passivant, it has a deep level in the gap": ["HSE06", "HISS"], "bare, it has a deep level in the gap; with the passivant, it is neutral across the gap": ["TASK", "r²SCAN"]}, "lowest_held_charges_as_the_Fermi_level_rises_through_that_gap": {"bare": {"HSE06": ["+1", "0", "−1"], "HISS": ["+1", "0", "−1"], "TASK": ["+1", "0", "−1"], "r²SCAN": ["+1", "0", "−1"]}, "passivated": {"HSE06": ["+1", "0"], "HISS": ["+1", "0"], "TASK": ["0"], "r²SCAN": ["0"]}}, "charge_transition_levels_eV": {"bare": {"+1/0": {"HSE06": 1.54, "HISS": 1.82, "TASK": 1.16, "r²SCAN": 1.07}, "0/−1": {"HSE06": 2.83, "HISS": 3.31, "TASK": 2.61, "r²SCAN": 2.44}}, "passivated": {"+2/+1": {"HSE06": -0.7, "HISS": -0.64, "TASK": -0.78}, "+1/0": {"HSE06": 0.02, "HISS": 0.29, "TASK": -0.47, "r²SCAN": -0.3}}}, "agreement_of_the_functionals": {"all_give_the_reaction_with_the_elements_one_sign": true}, "bare_at_mid-gap_in_HSE06": [{"charge": "0", "net_spin_moment_mu_B": 1, "atoms": [{"atom": "Si177", "bonds_angstrom": {"C163": 1.895, "C161": 1.901, "C164": 1.902}, "bond_angles_degrees": [109.5, 110.6, 111.8], "iao_charge": 0.75, "iao_charge_in_the_clean_stack": 0.9}], "largest_move_of_a_host_atom_angstrom": {"within 5 Å": 0.02, "beyond": 0.01}, "hirshfeld_spins": {"Si177": 0.59}, "hyperfine_couplings_MHz": [{"atom": "Si177", "isotope": "Si-29", "isotropic": -592.8, "principal_values": [-737.1, -521.0, -520.4]}, {"atom": "C161", "isotope": "C-13", "isotropic": 28.4, "principal_values": [23.0, 23.3, 39.0]}, {"atom": "Si146", "isotope": "Si-29", "isotropic": -29.5, "principal_values": [-34.9, -27.2, -26.3]}, {"atom": "Si149", "isotope": "Si-29", "isotropic": -29.6, "principal_values": [-34.9, -27.3, -26.6]}], "localised_orbitals": [{"eV": 0.98, "spin": "up", "filling": 1.0, "share_on_the_near_atoms": 0.86, "largest_shares": {"Si177": 0.51, "C161": 0.08}}, {"eV": 3.31, "spin": "down", "filling": 0.0, "share_on_the_near_atoms": 0.78, "largest_shares": {"Si177": 0.43}}], "included_correction_for_periodic_images_eV": 0.0}], "passivated_in_HSE06": [{"charge": "+2", "net_spin_moment_mu_B": 0, "atoms": [{"atom": "Sb284", "bonds_angstrom": {"C163": 2.052, "C164": 2.054, "C161": 2.061}, "bond_angles_degrees": [109.3, 109.7, 110.9], "iao_charge": 1.38}], "new_bonds_angstrom": {"C161–Sb284": 2.06, "C163–Sb284": 2.05, "C164–Sb284": 2.05}, "largest_move_of_a_host_atom_angstrom": {"within 5 Å": 0.16, "beyond": 0.06}, "localised_orbitals": [{"eV": -0.43, "spin": "both", "filling": 0.0, "share_on_the_near_atoms": 0.74, "largest_shares": {"Sb284": 0.35, "C161": 0.1, "C164": 0.08, "C163": 0.07}}], "included_correction_for_periodic_images_eV": 0.28}, {"charge": "+1", "net_spin_moment_mu_B": 1, "atoms": [{"atom": "Sb284", "bonds_angstrom": {"C163": 2.104, "C164": 2.106, "C161": 2.112}, "bond_angles_degrees": [103.2, 104.0, 105.5], "iao_charge": 1.16}], "new_bonds_angstrom": {"C161–Sb284": 2.11, "C163–Sb284": 2.1, "C164–Sb284": 2.11}, "largest_move_of_a_host_atom_angstrom": {"within 5 Å": 0.13, "beyond": 0.03}, "hirshfeld_spins": {"Sb284": 0.47, "C161": 0.1, "C164": 0.07}, "hyperfine_couplings_MHz": [{"atom": "Sb284", "isotope": "Sb-121", "isotropic": 2547.2, "principal_values": [2190.4, 2203.4, 3247.7]}, {"atom": "C161", "isotope": "C-13", "isotropic": 11.5, "principal_values": [-1.7, -1.2, 37.5]}, {"atom": "C164", "isotope": "C-13", "isotropic": 5.4, "principal_values": [-5.3, -4.5, 25.9]}, {"atom": "C163", "isotope": "C-13", "isotropic": 1.5, "principal_values": [-7.4, -6.7, 18.5]}], "localised_orbitals": [{"eV": 0.32, "spin": "down", "filling": 0.0, "share_on_the_near_atoms": 0.83, "largest_shares": {"Sb284": 0.42, "C161": 0.11, "C164": 0.08, "C163": 0.07}}], "included_correction_for_periodic_images_eV": 0.09}, {"charge": "0", "net_spin_moment_mu_B": 0, "atoms": [{"atom": "Sb284", "bonds_angstrom": {"C161": 2.176, "C164": 2.186, "C163": 2.189}, "bond_angles_degrees": [95.2, 96.7, 98.3], "iao_charge": 0.83}], "new_bonds_angstrom": {"C161–Sb284": 2.18, "C163–Sb284": 2.19, "C164–Sb284": 2.19}, "largest_move_of_a_host_atom_angstrom": {"within 5 Å": 0.1, "beyond": 0.03}, "localised_orbitals": [{"eV": -0.18, "spin": "both", "filling": 1.0, "share_on_the_near_atoms": 0.67, "largest_shares": {"Sb284": 0.33, "C161": 0.09, "C164": 0.07, "C163": 0.06}}], "included_correction_for_periodic_images_eV": 0.0, "near_atoms_angstrom": {"Sb284": [0.0, 0.0, 0.0], "C161": [-1.82, -0.58, -1.04], "C164": [0.44, 1.83, -1.12], "C163": [1.37, -1.27, -1.15], "N186": [2.83, -0.51, 1.21], "Si179": [3.02, -0.71, -0.5], "Si176": [0.99, -2.97, -0.53], "Si174": [-3.05, 0.72, -0.53], "Si180": [2.13, 2.31, -0.51], "Si169": [-0.87, 3.02, -0.52], "Si173": [-2.17, -2.33, -0.4], "O251": [1.87, 2.48, 1.13], "O232": [1.29, -2.85, 1.09], "Si146": [-1.71, -0.52, -2.94], "Si149": [0.42, 1.73, -2.98], "O255": [-3.23, 0.69, 1.09], "Si148": [1.29, -1.22, -3.0]}}], "charges_tried_and_not_held_with_the_passivant": {"r²SCAN": {"+2": "a hole lay in the stack's own filled states, wholly or in part", "−2": "an electron lay in the stack's own empty states, wholly or in part"}}, "run_times": ["r²SCAN relaxation in our DFT code, 5 runs (282 to 283 atoms): 42 to 131 s each on 16 vCPUs (AMD EPYC).", "search of the defect's forms with the learned potential PET-MAD, 2 runs (282 atoms): 247 to 267 s each on 16 vCPUs (AMD EPYC, Intel Xeon).", "r²SCAN single point with a search for lower states in our DFT code, 4 runs (282 to 283 atoms): 96 to 151 s each on 16 vCPUs (AMD EPYC).", "r²SCAN rough single points on the proposed forms in our DFT code, 4 runs (282 atoms): 16 to 197 s each on 16 vCPUs (AMD EPYC, AMD EPYC 9755, Intel Xeon 6975P-C).", "HSE06 relaxation in our DFT code (283 atoms): 272 s on 16 vCPUs (AMD EPYC).", "HSE06 single point with a search for lower states in our DFT code, 4 runs (282 to 283 atoms): 34 to 45 s each on one H100.", "HSE06 relaxation in our DFT code, 3 runs (282 atoms): 15 to 24 s each on one H200.", "HSE06 single point with a search for lower states in our DFT code, 3 runs (282 atoms): 29 to 41 s each on one H200.", "HISS single point with a search for lower states in our DFT code, 4 runs (282 to 283 atoms): 46 to 56 s each on one H200.", "TASK single point with a search for lower states in our DFT code, 4 runs (282 to 283 atoms): 86 to 167 s each on 16 vCPUs (AMD EPYC).", "r²SCAN relaxation in our DFT code, 10 runs (282 atoms): 10 to 24 s each on one H100.", "r²SCAN single point with a search for lower states in our DFT code, 2 runs (282 atoms): 11 to 39 s each on one H100.", "HSE06 relaxation in our DFT code, 3 runs (282 atoms): 21 to 27 s each on one H100.", "HISS single point with a search for lower states in our DFT code, 3 runs (282 atoms): 47 to 58 s each on one H100.", "TASK single point with a search for lower states in our DFT code, 3 runs (282 atoms): 12 to 23 s each on one H100."]}